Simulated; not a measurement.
{"formula": "RuB2", "space_group": "P6_3/mmc", "property": "vacancy", "of": {"defect": "Ru vacancy", "charge": 0}, "method": {"name": "r²SCAN supercell, relaxed in a fixed cell", "program": "dft", "known_error": "In 25 pure metals the vacancy's energy was 0.3 eV from the measured one on average and up to 1.1 eV off; no alloy or metallic compound was checked, and of magnetic compounds only two oxides, whose O vacancies were 0.3 and 0.9 eV too high."}, "notes": ["It is in a supercell of 72 atoms that repeats every 9.3 Å.", "In the compound the chemical potential of Ru is at most its element's, and wherever it is lower, the vacancy costs less by as much."], "caution": "Some of these results are doubtful; see the notes after them.", "values": {"formation_energy_with_its_atom_put_in_its_element_eV": 3.62, "the_same_with_no_atom_moved_eV": 4.03, "element_as": "hcp Ru (space group P6_3/mmc)", "change_of_net_moment_muB": 0.0}, "structure": {"cell": {"a": 2.913, "c": 7.24}, "sites": [["Ru", "2c", "1/3", "2/3", 0.25], ["B", "4f", "1/3", "2/3", 0.5528]], "relaxed_in": "r²SCAN", "starting_structure": "a calculated one from the Alexandria database"}, "ground_state": {"method": "r²SCAN", "program": "dft", "energy_above_hull_meV_per_atom": 16, "magnetic_order": "none"}, "notes_on_the_results": {"notes": ["The energy with no atom moved is rough, since it adds the gain by relaxing as found on the relaxation's coarser k-points.", "Relaxing moves the nearest atoms: 8 B by 0.06 to 0.19 Å inwards.", "The final run's finer k-points raised the vacancy's energy by 0.09 eV, which is included. A learned potential (PET-OMat) gave DFT its first guess, and found no other low minimum by pushing the atoms around this vacancy.", "The remaining notes are on the crystal's structure and ground state.", "The crystal lies 16 meV per atom above another structure of this formula, a measured one (COD 1510818) in space group Pmmn."]}, "run_times": {"this_property": ["The learned potential PET-OMat, relaxations of a supercell with a vacancy (71 atoms, 1 defect position): 23 s on 16 vCPUs (AMD EPYC).", "r²SCAN relaxation in a fixed cell, 2 runs (3×3×3 k-mesh): 22 s (72 atoms, 4 steps) and 25 s (71 atoms, 7 steps) on 16 vCPUs (AMD EPYC).", "r²SCAN single point, 5 runs: from 13 s (71 atoms, 3×3×3 k-mesh) to 1.7 min (71 atoms, 320 k-points) on 16 vCPUs, summing to 3.2 min.", "r²SCAN single point (6 atoms, 324 k-points): 4 s on 4 vCPUs (AMD EPYC).", "Together these used 70 vCPU-minutes.", "Its runs, timed or not, include those on the perfect crystal, but not any shared ones behind its element's energy."]}}